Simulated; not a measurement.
{"formula": "C8H15N3O3S", "space_group": "P-1", "property": "refractive index and optical absorption", "method": {"name": "r²SCAN+rVV10 by independent particles, moved to HSE06's gap, without excitons, local fields, phonons or spin–orbit coupling", "program": "dft", "known_error": "In our tests on three crystals of molecules or rare-gas atoms the refractive index was 6 to 9% too high, partly because their relaxed cells are denser than the measured ones."}, "notes": ["Local fields, which are strong in a molecule or a molecular ion, would lower the index most along its bonds, and can halve the birefringence, though they hardly changed a carbonate's.", "The onsets rest on HSE06's gap, which is too narrow in such crystals, and leave out excitons, which lower a real edge and so take back much of that error, or reverse it. In our two tests, that gap lay 0.3 and 0.4 eV above the measured edge of absorption.", "Coordinates of k are in the reciprocal axes of the conventional cell.", "The remaining notes are on the crystal's structure and ground state.", "In a crystal of molecules, the gap in r²SCAN+rVV10 was typically 35 to 45% narrower than by G₀W₀ in our tests."], "structure": {"cell": {"a": 7.373, "b": 8.686, "c": 8.971, "alpha": 72.6, "beta": 85.48, "gamma": 76.1}, "sites": [["C", "2i", 0.0064, 0.0398, 0.2578], ["C", "2i", 0.0067, 0.821, 0.6734], ["C", "2i", 0.1096, 0.7967, 0.154], ["C", "2i", 0.1356, 0.0061, 0.7909], ["C", "2i", 0.1442, 0.3474, 0.4392], ["C", "2i", 0.1788, 0.2079, 0.363], ["C", "2i", 0.3207, 0.3844, 0.4835], ["C", "2i", 0.3384, 0.931, 0.7866], ["H", "2i", 0.09, 0.8431, 0.5653], ["H", "2i", 0.0612, 0.4588, 0.3587], ["H", "2i", 0.085, 0.7066, 0.7537], ["H", "2i", 0.0559, 0.3161, 0.5428], ["H", "2i", 0.1213, 0.6123, 0.0548], ["H", "2i", 0.1703, 0.1916, 0.8861], ["H", "2i", 0.2605, 0.2395, 0.255], ["H", "2i", 0.262, 0.0941, 0.4411], ["H", "2i", 0.336, 0.6224, 0.1165], ["H", "2i", 0.2875, 0.488, 0.5341], ["H", "2i", 0.3606, 0.8116, 0.7636], ["H", "2i", 0.4048, 0.9121, 0.8973], ["H", "2i", 0.409, 0.0119, 0.6955], ["H", "2i", 0.4108, 0.4169, 0.3819], ["H", "2i", 0.4019, 0.2781, 0.5703], ["O", "2i", 0.1579, 0.4316, 0.9367], ["O", "2i", 0.3943, 0.2479, 0.8899], ["O", "2i", 0.4214, 0.4996, 0.8571], ["N", "2i", 0.0752, 0.1414, 0.8492], ["N", "2i", 0.195, 0.6693, 0.104], ["N", "2i", 0.3249, 0.3939, 0.8944], ["S", "2i", 0.2209, 0.9102, 0.2302]], "relaxed_in": "r²SCAN+rVV10", "starting_structure": "a measured one from the Crystallography Open Database"}, "values": {"refractive_index_at_long_wavelengths": 1.69, "electronic_permittivity": 2.85, "refractive_index_at_589_nm": 1.72, "refractive_index_at_589_nm_by_polarisation": {"at 34° from c": 1.55, "at 8° from a": 1.78, "at 28° from b": 1.82}, "birefringence_at_long_wavelengths": 0.244, "birefringence_at_589_nm": 0.271, "abbe_number": 32, "onset_of_direct_absorption_at_1_per_μm_eV": 4.26, "onset_above_band_gap_eV": 0.04, "onset_of_direct_absorption_at_10_per_μm_eV": 4.9, "direct_absorption_at_589_nm_per_μm": 0, "efficiency_of_an_ideal_solar_cell_0.5_μm_thick_by_direct_absorption_percent": 0.0}, "ground_state": {"method": "r²SCAN+rVV10", "program": "dft", "energy_above_hull_meV_per_atom": 269, "magnetic_order": "none"}, "notes_on_the_results": {"notes": ["Every transition is moved up by 0.99 eV, which makes the least direct gap 4.24 eV, as in HSE06. The band gap in HSE06 is 4.22 eV, and without phonons nothing is absorbed between the two.", "The transition across r²SCAN+rVV10's least direct gap, at a point near k = (0.5, 0, 0.25), is forbidden or nearly so: its Kane energy 2|p|²/m is under 0.01 eV. The first transition at that point whose mean Kane energy is 1 eV or more lies 1.47 eV higher.", "Some polarisation reaches 1 per μm at 4.24 eV, and each has done so by 5.47 eV. But they don't all reach it at once until 6.25 eV.", "Up to 11 eV, the mean ε₂, smoothed by 0.1 eV, has peaks of 3.0 at 5.0 eV, 2.3 at 6.3 eV, 1.9 at 6.9 eV and 1.8 at 8.0 eV.", "The remaining notes are on the crystal's structure and ground state.", "Its volume ends 8% smaller than in the measured structure from which it began. The calculation leaves out thermal and zero-point expansion."]}, "run_times": {"this_property": ["HSE06 single point with band energies (60 atoms, 12 k-points, bands at 7 k-points): 49 s on 16 vCPUs (Intel Xeon).", "r²SCAN+rVV10 single point with independent-particle optics (60 atoms, 36 k-points, 222 bands, k·p interpolation between the k-points): 55 s on 16 vCPUs (Intel Xeon).", "r²SCAN+rVV10 single point with independent-particle optics (60 atoms, 36 k-points, 1 k-point for the optics, 82 empty bands): 30 s on 16 vCPUs (Intel Xeon).", "Together these used 36 vCPU-minutes."]}}